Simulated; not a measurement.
{"formula": "AgNb3O8", "space_group": "Ibam", "property": "orbital make-up of the electronic states", "method": {"name": "r²SCAN, with Löwdin's projections of the states", "program": "our DFT code", "known_error": "In our tests on 61 crystals, our DFT code and VASP agreed within 0.05 eV on a centre and 1 point on a share nine times in ten, but another choice of orbitals often changes a share by 10 to 60% of itself, and typically moves a centre by 0.1 eV, or by 0.3 for an early metal's d and 0.7 for a metal's p."}, "notes": ["Our DFT code projects the states on free atoms' orbitals, made orthogonal by Löwdin's method, and our own script averages over energy, so counts and shares are approximate.", "A shell's centre is the mean energy of the middle 80% of its filled states, over all its element's atoms, and its marks are the means around their 10% and 90% points. Its count includes its share of the bonds, so a formally empty shell has one too.", "What a shell has below the lowest energy that is counted, as in the 2s bands of N, O and F, is left out, so its count can be short.", "Energies are from the valence-band top, and states are counted down to −12 eV. A shell may have gaps between its marks, so its centre is a mean and needn't be a level. Weight in a distant band can pull a mark far out, and the centre too.", "The shares of the highest filled and the lowest empty state are means over any states that are degenerate with them. Those within 0.3 eV can differ, since a flatter band nearby can outweigh that state.", "The rest of the states lies in shells that aren't named, such as most elements' outer s, or in no orbital, as between the atoms. Most metals' empty p shells aren't projected on, so their neighbours' counts and shares take in part of that weight.", "The remaining notes are on the crystal's structure and ground state.", "The measured crystal that matches it was made under high pressure, and may be only metastable at normal pressure.", "A real form can lie above another if it is made at high pressure or temperature. DFT can also misrank two forms, as r²SCAN puts rutile above anatase, and hcp Co above bcc.", "r²SCAN puts Cu's and Ag's filled d levels too high, so such a compound's gap is typically 0.8 to 1.5 eV too narrow, and can close."], "values": {"filled_shells": {"Ag 4d": {"electrons_per_atom": 9.9, "centre_eV": -1.25, "lower_mark_eV": -3.2, "upper_mark_eV": -0.3}, "Nb 4d": {"electrons_per_atom": 2.5, "centre_eV": -4.64, "lower_mark_eV": -6.4, "upper_mark_eV": -2.2}, "O 2p": {"electrons_per_atom": 4.8, "centre_eV": -3.39, "lower_mark_eV": -5.9, "upper_mark_eV": -1.3}}, "shares_within_0.3_eV_of_the_valence_band_top_percent": {"Ag 4d": 62, "O 2p": 31, "Nb 4d": 5, "the rest": 2}, "shares_within_0.3_eV_of_the_conduction_band_bottom_percent": {"Nb 4d": 87, "O 2p": 10, "the rest": 3}, "shares_of_the_highest_filled_state_percent": {"Ag 4d": 63, "O 2p": 34, "Nb 4d": 1, "the rest": 3}, "shares_of_the_lowest_empty_state_percent": {"Nb 4d": 91, "O 2p": 6, "the rest": 2}}, "structure": {"cell": {"a": 7.396, "b": 10.359, "c": 7.048}, "sites": [["Ag", "4a", 0, 0, 0.25], ["Nb", "4b", 0.5, 0, 0.25], ["Nb", "8j", 0.2453, 0.2338, 0], ["O", "8j", 0.0124, 0.1684, 0], ["O", "8j", 0.1097, 0.5744, 0], ["O", "16k", 0.1924, 0.3581, 0.1994]], "relaxed_in": "r²SCAN", "starting_structure": "a measured one from the Crystallography Open Database"}, "ground_state": {"method": "r²SCAN", "program": "our DFT code", "energy_above_hull_meV_per_atom": 9, "magnetic_order": "none"}, "notes_on_the_results": {"notes": ["The remaining notes are on the crystal's structure and ground state.", "The crystal lies 9 meV per atom above another structure of this formula, one built by analogy with a form of AgTa₃O₈, in space group P2_1/c."]}, "run_times": {"this_property": ["Our DFT code, r²SCAN single point with density of states (24 atoms, 5×5×5 k-mesh, 11×11×11 k-mesh for the density of states): 45 s on 16 vCPUs (AMD EPYC)."]}}